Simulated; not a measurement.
{"formula": "CeGaTe2", "space_group": "P2_1/m", "property": "effective masses", "method": {"name": "r²SCAN+rVV10 without spin–orbit coupling or phonons, as the bare bands' conductivity masses, averaged over each edge's carriers at 300 K", "program": "The DFT code and BoltzTraP2 26.3.1", "known_error": "We have no test on magnets or on bands as narrow as its holes', whose masses depend strongly on the functional, and whose real carriers often hop as small polarons."}, "notes": ["A carrier's mass is the harmonic mean over directions.", "The distance to the next band is the least at one k-point, among the states within 0.1 eV of the edge.", "The masses are averaged over magnetic domains.", "Spin–orbit coupling on its heavy atoms can change the masses markedly.", "The moments are held in their order, which a real crystal may have lost at 300 K. Another order, even of nearly the same energy, can halve or double a heavy mass.", "The remaining notes are on the crystal's structure and ground state.", "r²SCAN leaves the 4f electron of trivalent Ce at the Fermi level, which can make an insulator a metal. A partly filled 4f shell has several states in r²SCAN, and a calculation can end in one that is up to 0.1 eV per atom above the lowest.", "Beside the open 4f shell of trivalent Ce, Eu or Yb, the gap in r²SCAN+rVV10 usually opens at the 4f levels, and was 4 to 8 times too narrow in our tests on five oxides.", "r²SCAN+rVV10 can choose the wrong magnetic order, or give one to a crystal that really has none."], "caution": "Some of these results are doubtful; see the notes after them.", "values": {"electron_mass_mₑ": 2.5, "electron_masses_by_direction_mₑ": {"along b": 1.1, "at 8° from the normal to the ab plane": 4.7, "at 8° from a": 16}, "electron_density_of_states_mass_mₑ": 4.8, "effective_density_of_conduction_states_at_300_K_per_cm3": 2.7e+20, "distance_to_the_next_conduction_band_of_its_spin_eV": 0.01, "hole_mass_mₑ": 20, "hole_masses_by_direction_mₑ": {"at 6° from [10−1]": 16, "at 15° from [101]": 22, "along b": 25}, "hole_density_of_states_mass_mₑ": 11, "effective_density_of_valence_states_at_300_K_per_cm3": 9.3e+20, "distance_to_the_next_valence_band_of_its_spin_eV": 0.0}, "structure": {"cell": {"a": 6.243, "b": 4.455, "c": 8.8, "beta": 110.48}, "sites": [["Ce", "2e", 0.1361, 0.25, 0.2922], ["Ga", "2e", 0.2631, 0.25, 0.8128], ["Te", "2e", 0.7049, 0.25, 0.4216], ["Te", "2e", 0.7249, 0.25, 0.9298]], "relaxed_in": "r²SCAN+rVV10", "starting_structure": "a calculated one from the Alexandria database"}, "ground_state": {"method": "r²SCAN+rVV10", "program": "dft", "energy_above_hull_meV_per_atom": 26, "magnetic_order": "antiferromagnetic"}, "notes_on_the_results": {"notes": ["The gap of these bands, 0.73 eV, is well under HSE06's, 1.53, so their edges may be other states than the real ones, or have other shapes.", "The conduction band may be cerium's 4f, which r²SCAN misplaces.", "The magnetic cell is twice as large as the crystal's primitive cell. That folds the bands, so the next band can be the same one, brought from another wavevector.", "The remaining notes are on the crystal's structure and ground state.", "In its magnetic order, a distortion shifts atoms by up to 0.02 Å, which is averaged out in the structure that is given."]}, "run_times": {"this_property": ["r²SCAN+rVV10 single point with band energies, 6 runs (16 atoms, 100 k-points, spin-polarised): from 80 s (bands at 2 k-points) to 3.8 min (bands at 320 k-points) on 16 vCPUs (Intel Xeon), summing to 14 min.", "BoltzTraP2, band interpolation and Boltzmann transport (16 atoms, 20 bands, 593 irreducible k-points): 8 s on 4 vCPUs (AMD EPYC).", "Together these used 3.8 vCPU-hours."]}}